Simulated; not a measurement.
{"material": "amorphous SiO₂/largely crystalline HfO₂ with an oxide layer of Ba, at 3.6×10¹⁴ cations/cm²", "family": "thinner and thicker dipole layers between amorphous silica and largely crystalline hafnia", "design": {"dopant": "Ba", "codopant": null, "share": 50, "cations": 4}, "added_cations_1e14_per_cm2": {"Ba": 3.63}, "method": "Learned potentials made this structure. NEP89 quenched the two films, and PET-MAD relaxed them, and then, with every mass set to 25 u, melted the middle of the stack at 5000 K, held it at 3200 K for 4.5 ps, cooled it to 1400 K in 9 ps and then to 100 K, and relaxed it. r²SCAN at 500 eV (PAW, Γ point, dipole correction) then relaxed it for up to 12 steps, towards 0.12 eV/Å. Atoms tagged 0 stayed where the potentials put them, and those tagged 2 moved as one body. The undoped stacks' and crystalline oxides' values were calculated beforehand in the DFT code, with the same PAW files. A threshold shift is the vacuum step of a blank, which is the same stack with a layer of HfO₂, less this stack's. The blank's layer has as many cations as this one. What HSE06 adds to the blank is taken from a blank with eight. No cell was tested for whether bonds still join the silica to the hafnia.", "check_against_measurements": "At this dose the method failed its check. With La, Al and Y, mean shifts from the blank were 0.165 V off, where predicting no shift gives 0.166, though the three came out in the measured order. From the stack with no layer, which wasn't the check's zero, they were 0.05 V off. The measured values were interpolated or scaled from other doses, and the other elements and quantities are unchecked at this one. No measured shift was compared for Ba.", "limits": "There is no silicon channel, gate metal or fixed charge, and the layer was put at the interface by hand. The potentials have no explicit long-range electrostatics. PET-MAD's energies favour large dipoles more than r²SCAN's do, so it probably exaggerates differences between layers. The slab's free faces can set its gap. The melt's height is fixed by an assumed volume for each oxide, which the added thickness mostly repeats.", "note": "This is one small glass. Its step scatters from glass to glass by 0.6 to 1.2 V, depending on the layer, so only the mean of many is a prediction. A state's shares are as the DFT code divides it among the atoms, and another division would give other shares.", "zero_of_the_shifts": "The blank only adds HfO₂ to HfO₂, which should shift nothing, yet its vacuum step lies 0.21 ± 0.05 V from that of the stack with no layer, for an unknown cause. So the zero of these shifts is unsure by about that much, and those from the blank were mostly more negative than the measured ones.", "threshold_shift_of_all_cells_V": {"mean": -0.871, "standard_error": 0.087, "cells": 127, "mean_from_the_stack_with_no_layer": -0.658}, "r2SCAN": {"vacuum_step_hafnia_less_silica_eV": -0.983, "slab_gap_eV": 4.277, "highest_filled_state_shares": {"Si": 0.03, "O": 0.93, "Hf": 0.02, "Ba": 0.02}, "lowest_empty_state_shares": {"Si": 0.02, "O": 0.55, "Hf": 0.32, "Ba": 0.12}, "threshold_shift_V": -0.838, "largest_force_left_eV_per_angstrom": 0.817, "dopants": {"Ba": {"effective_coordination_number": 5.73, "oxygen_bond_angstrom": 2.715, "share_of_its_oxygens_on_Si": 0.62, "share_of_its_oxygens_on_Hf": 0.52}}, "Si_O_Si_bridges": 45, "oxygens_on_one_Si": 7, "O_O_bonds": 0}, "structure_from_the_learned_potentials": {"cell_angstrom": [10.5, 10.5, 28.0], "elements": "Si Si Si O O O O O Si O O O O O O O O O Si O Si O O O Si O O O O O Si O Si O O Si Si O Si Si Si O O O Si O O O Si O O Si O Si Si O O O O O O O O Si O O O Si Si O Si Si Hf O O Hf Hf O Hf O O O O O O Hf O Hf O Hf Hf O O Hf Hf O O O O Hf O O Hf O O O O Hf Hf Hf O Hf O O O O O Hf O O O O O Hf O Hf Hf O Hf O O O Hf O Hf O O O O O Hf O O O O Ba Ba O O Ba Ba O", "tags": "10100011001001011011010010101011010110001111011001101101000110010101100012212221222112122222121212221112112111221111212111212122111122222121112111111111", "positions_angstrom": [[4.743, 8.017, 11.459], [5.356, 6.507, 5.872], [5.527, 1.656, 9.204], [4.18, 5.397, 5.711], [1.628, 4.806, 5.64], [1.114, 8.47, 7.806], [5.17, 2.656, 10.417], [6.169, 3.678, 12.859], [8.049, 5.33, 6.084], [6.78, 2.412, 8.537], [1.652, 4.263, 11.908], [6.089, 2.103, 6.02], [2.906, 4.525, 7.936], [3.602, 2.792, 12.249], [0.042, 10.028, 6.008], [8.315, 2.906, 11.06], [4.707, 6.891, 12.611], [6.75, 5.894, 5.279], [2.786, 5.612, 9.123], [5.792, 9.139, 12.063], [1.043, 8.726, 6.214], [5.312, 7.783, 9.934], [2.514, 9.02, 5.655], [9.442, 9.755, 8.34], [0.565, 2.034, 9.468], [4.476, 9.098, 7.558], [3.225, 8.585, 11.296], [7.927, 3.803, 6.593], [1.395, 9.528, 12.965], [8.487, 1.21, 6.789], [9.197, 4.097, 10.454], [2.094, 2.372, 10.042], [0.017, 8.71, 8.964], [9.823, 5.121, 11.585], [3.513, 2.834, 5.999], [2.817, 3.521, 11.021], [8.975, 1.522, 11.681], [0.571, 7.324, 5.554], [4.574, 1.642, 6.372], [4.758, 7.742, 8.392], [5.258, 2.685, 12.082], [10.296, 1.211, 10.684], [5.861, 0.239, 9.939], [5.586, 1.102, 12.491], [0.358, 5.767, 5.993], [10.36, 3.48, 9.504], [0.817, 9.072, 10.338], [5.62, 6.753, 7.455], [9.351, 6.058, 8.519], [1.364, 5.88, 9.896], [8.464, 5.085, 9.463], [4.083, 9.208, 5.978], [3.579, 4.764, 10.289], [0.878, 5.621, 11.447], [9.804, 0.37, 7.212], [9.655, 7.399, 9.343], [4.896, 7.964, 5.253], [0.142, 5.61, 7.614], [4.504, 1.344, 7.976], [7.933, 0.276, 11.538], [5.862, 6.99, 15.006], [0.369, 1.413, 7.916], [4.37, 0.25, 5.554], [4.426, 6.65, 14.267], [9.456, 5.36, 5.258], [1.129, 7.064, 12.157], [3.315, 7.041, 8.559], [1.633, 8.61, 11.685], [6.333, 0.051, 11.482], [8.207, 6.273, 7.405], [3.06, 4.377, 6.312], [7.349, 2.369, 7.001], [6.304, 7.218, 17.098], [9.968, 5.118, 22.691], [6.471, 7.925, 22.746], [8.345, 10.067, 18.664], [1.221, 9.076, 22.315], [9.97, 10.368, 22.692], [8.219, 3.825, 22.32], [1.035, 3.569, 17.002], [1.22, 7.606, 20.924], [1.218, 5.081, 20.732], [2.968, 5.118, 22.686], [2.882, 6.249, 19.098], [8.246, 0.936, 17.171], [2.97, 1.242, 21.216], [1.147, 1.045, 17.159], [8.222, 9.075, 22.319], [6.467, 2.675, 22.747], [6.469, 1.239, 21.221], [1.219, 3.826, 22.314], [8.217, 2.354, 20.933], [6.463, 6.242, 19.014], [2.97, 6.492, 21.216], [8.268, 5.028, 18.524], [4.728, 10.331, 20.734], [4.784, 0.874, 16.995], [2.971, 7.928, 22.742], [4.725, 5.082, 20.735], [4.72, 3.826, 22.317], [8.207, 3.423, 16.898], [9.986, 6.172, 19.046], [1.231, 9.996, 18.493], [8.22, 7.605, 20.93], [1.714, 6.009, 16.79], [7.987, 6.171, 16.845], [8.219, 5.078, 20.736], [2.042, 4.525, 15.345], [3.037, 7.534, 17.404], [2.984, 2.223, 17.341], [4.722, 7.606, 20.928], [9.967, 1.24, 21.219], [3.718, 5.218, 14.467], [6.576, 3.713, 18.919], [3.026, 8.921, 18.928], [4.682, 8.7, 16.984], [8.219, 10.329, 20.737], [6.525, 2.262, 17.564], [6.469, 5.116, 22.693], [9.975, 1.012, 19.138], [4.621, 6.102, 17.193], [9.898, 3.701, 18.892], [1.218, 10.331, 20.732], [9.939, 2.259, 17.55], [9.973, 7.927, 22.742], [4.75, 10.061, 18.57], [4.723, 9.076, 22.317], [1.217, 2.355, 20.925], [1.138, 4.986, 18.598], [4.828, 3.34, 17.146], [6.414, 0.937, 19.102], [2.898, 3.72, 18.736], [6.471, 6.489, 21.22], [4.72, 2.356, 20.927], [9.969, 6.49, 21.218], [6.47, 10.366, 22.695], [2.971, 10.368, 22.685], [2.708, 2.559, 15.325], [2.968, 2.678, 22.74], [0.463, 4.96, 14.378], [4.712, 4.754, 18.66], [3.074, 0.938, 18.994], [9.97, 2.677, 22.744], [9.957, 9.044, 18.381], [3.302, 7.71, 14.841], [0.553, 7.674, 14.914], [8.13, 4.407, 14.291], [1.661, 8.883, 16.804], [6.756, 8.921, 18.236], [1.31, 1.562, 13.408], [4.365, 9.98, 14.769], [9.387, 1.854, 13.172]]}, "structure_after_r2SCAN": {"cell_angstrom": [10.5, 10.5, 28.0], "elements": "Si Si Si O O O O O Si O O O O O O O O O Si O Si O O O Si O O O O O Si O Si O O Si Si O Si Si Si O O O Si O O O Si O O Si O Si Si O O O O O O O O Si O O O Si Si O Si Si Hf O O Hf Hf O Hf O O O O O O Hf O Hf O Hf Hf O O Hf Hf O O O O Hf O O Hf O O O O Hf Hf Hf O Hf O O O O O Hf O O O O O Hf O Hf Hf O Hf O O O Hf O Hf O O O O O Hf O O O O Ba Ba O O Ba Ba O", "tags": "10100011001001011011010010101011010110001111011001101101000110010101100012212221222112122222121212221112112111221111212111212122111122222121112111111111", "positions_angstrom": [[4.868, 7.992, 11.322], [5.356, 6.507, 5.872], [5.549, 1.619, 9.176], [4.18, 5.397, 5.711], [1.628, 4.806, 5.64], [1.114, 8.47, 7.806], [5.18, 2.617, 10.368], [6.209, 3.653, 12.752], [8.049, 5.33, 6.084], [6.78, 2.412, 8.537], [1.686, 4.013, 11.822], [6.089, 2.103, 6.02], [2.906, 4.525, 7.936], [3.652, 2.657, 12.159], [0.042, 10.028, 6.008], [8.37, 2.854, 10.966], [4.982, 6.706, 12.244], [6.75, 5.894, 5.279], [2.768, 5.594, 9.178], [5.865, 9.117, 12.006], [1.043, 8.726, 6.214], [5.457, 7.849, 9.828], [2.514, 9.02, 5.655], [9.442, 9.755, 8.34], [0.635, 2.01, 9.438], [4.476, 9.098, 7.558], [3.334, 8.525, 11.252], [7.927, 3.803, 6.593], [1.594, 9.554, 12.88], [8.487, 1.21, 6.789], [9.28, 4.06, 10.406], [2.191, 2.264, 9.917], [0.017, 8.71, 8.964], [9.845, 5.026, 11.59], [3.513, 2.834, 5.999], [2.894, 3.407, 10.911], [9.038, 1.505, 11.629], [0.571, 7.324, 5.554], [4.574, 1.642, 6.372], [4.758, 7.742, 8.392], [5.297, 2.637, 12.021], [10.373, 1.2, 10.669], [5.949, 0.212, 9.889], [5.703, 1.076, 12.423], [0.358, 5.767, 5.993], [10.445, 3.46, 9.465], [0.877, 9.11, 10.291], [5.62, 6.753, 7.455], [9.351, 6.058, 8.519], [1.426, 5.811, 10.078], [8.506, 5.052, 9.45], [4.083, 9.208, 5.978], [3.647, 4.694, 10.256], [0.934, 5.522, 11.772], [9.804, 0.37, 7.212], [9.658, 7.4, 9.34], [4.896, 7.964, 5.253], [0.142, 5.61, 7.614], [4.504, 1.344, 7.976], [8.035, 0.22, 11.503], [6.365, 6.674, 14.48], [0.369, 1.413, 7.916], [4.37, 0.25, 5.554], [4.852, 6.451, 13.877], [9.456, 5.36, 5.258], [1.117, 7.152, 12.098], [3.315, 7.041, 8.559], [1.716, 8.59, 11.606], [6.436, 0.02, 11.422], [8.207, 6.273, 7.405], [3.06, 4.377, 6.312], [7.349, 2.369, 7.001], [6.745, 7.157, 16.535], [10.394, 5.003, 22.044], [6.897, 7.81, 22.099], [8.798, 10.014, 18.006], [1.648, 8.961, 21.668], [10.396, 10.253, 22.045], [8.645, 3.711, 21.673], [1.022, 3.752, 16.19], [1.646, 7.491, 20.278], [1.644, 4.967, 20.086], [3.395, 5.004, 22.039], [3.294, 6.134, 18.453], [8.672, 0.896, 16.534], [3.396, 1.128, 20.569], [1.572, 1.109, 16.509], [8.648, 8.96, 21.672], [6.893, 2.561, 22.1], [6.895, 1.124, 20.575], [1.645, 3.711, 21.667], [8.643, 2.24, 20.286], [6.894, 6.136, 18.372], [3.397, 6.377, 20.569], [8.681, 4.933, 17.918], [5.154, 10.217, 20.087], [5.188, 0.809, 16.376], [3.397, 7.814, 22.095], [5.151, 4.968, 20.088], [5.146, 3.711, 21.67], [8.582, 3.41, 16.364], [10.393, 6.109, 18.396], [1.681, 10.007, 17.832], [8.646, 7.49, 20.283], [2.051, 6.038, 16.186], [8.493, 6.191, 16.26], [8.645, 4.964, 20.089], [2.27, 4.6, 14.724], [3.476, 7.477, 16.755], [3.529, 2.135, 16.671], [5.148, 7.492, 20.281], [10.394, 1.125, 20.572], [4.068, 5.062, 14.066], [6.962, 3.615, 18.336], [3.438, 8.847, 18.297], [5.165, 8.631, 16.399], [8.645, 10.215, 20.09], [6.95, 2.195, 16.956], [6.895, 5.001, 22.046], [10.434, 0.884, 18.489], [5.048, 6.052, 16.616], [10.318, 3.588, 18.369], [1.644, 10.216, 20.085], [10.319, 2.247, 16.936], [10.399, 7.813, 22.096], [5.178, 9.974, 17.949], [5.15, 8.961, 21.67], [1.644, 2.24, 20.278], [1.501, 4.925, 17.949], [5.296, 3.294, 16.499], [6.846, 0.837, 18.457], [3.234, 3.65, 17.935], [6.897, 6.375, 20.573], [5.146, 2.242, 20.28], [10.395, 6.376, 20.571], [6.896, 10.251, 22.048], [3.397, 10.254, 22.038], [2.982, 2.669, 14.839], [3.394, 2.563, 22.093], [0.803, 5.371, 13.641], [5.099, 4.676, 18.022], [3.478, 0.854, 18.354], [10.396, 2.563, 22.097], [10.394, 9.014, 17.461], [3.804, 7.528, 14.505], [0.352, 7.765, 14.943], [8.196, 4.546, 13.902], [2.211, 8.981, 16.116], [7.236, 8.837, 17.651], [1.351, 1.478, 13.275], [4.19, 9.93, 14.248], [9.434, 1.866, 13.119]]}, "run_times": ["melt and quench of 2 cells with the learned potential PET-MAD, 64 runs (152 atoms): 2,449 to 5,325 s each on 4 vCPUs (AMD EPYC, Intel Xeon).", "r²SCAN relaxation, 127 runs (152 atoms): 85 to 1,193 s each on 16 vCPUs (AMD EPYC, Intel Xeon).", "HSE06 single point, 4 runs (152 atoms): 328 to 542 s each on 16 vCPUs (AMD EPYC)."]}